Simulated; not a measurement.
{"formula": "Sr2Pd3Cu", "space_group": "R-3m", "property": "electric field gradients and quadrupole couplings", "method": {"name": "r²SCAN", "program": "our DFT code", "known_error": "In our tests on 74 crystals, 83 quadrupole couplings of various elements lay typically 10% from the measured ones, and within 25% four times in five, though small ones can be far off."}, "notes": ["The gradients are for atoms at rest. Vzz is the tensor's principal value of largest size. A coupling is the size of eQVzz/h, for the isotope's tabulated quadrupole moment Q (Stone, IAEA, INDC(NDS)-0833, 2021).", "The gradient at Pd is what is left of large parts that cancel. In our repeats of gradients over 0.3 × 10²¹ V/m² that passed our other checks, our DFT code's and VASP's sizes differed by over a quarter at 3 of 36 sites of Pd and 12 of 55 of Pt."], "caution": "Some of these results are doubtful; see the notes after them.", "values": {"sites": {"Sr": {"Vzz_1e21_V_per_m2": 0.05, "asymmetry": 0.0, "isotope": "87Sr", "quadrupole_coupling_size_MHz": 0.37, "highest_NQR_line_MHz": 0.062}, "Pd": {"Vzz_1e21_V_per_m2": -12.7, "asymmetry": 0.47, "isotope": "105Pd", "quadrupole_coupling_size_MHz": 203, "highest_NQR_line_MHz": 58.5}, "Cu": {"Vzz_1e21_V_per_m2": -5.39, "asymmetry": 0.0, "Vzz_axis": "along c", "isotope": "63Cu", "quadrupole_coupling_size_MHz": 28.7, "highest_NQR_line_MHz": 14.3}}}, "structure": {"cell": {"a": 5.65, "c": 12.867}, "sites": [["Sr", "6c", 0, 0, 0.373], ["Pd", "9d", 0.5, 0, 0.5], ["Cu", "3a", 0, 0, 0]], "relaxed_in": "r²SCAN", "starting_structure": "a guess, made by putting other elements into another crystal's structure, and relaxing or resizing it with learned potentials"}, "ground_state": {"method": "r²SCAN", "program": "our DFT code", "energy_above_hull_meV_per_atom": 0, "magnetic_order": "none"}, "notes_on_the_results": {"notes": ["By Löwdin's projections, Cu's d orbitals hold 9.76 electrons, and dxy + dx²−y² − (dxz + dyz)/2 − dz² is +0.02, with z along the axis of Vzz. These counts move charge from anions to cations, so they compare only between sites with like neighbours, and to about 0.03 electron. A positive imbalance makes Vzz more positive, but uneven p orbitals, which aren't counted, often outweigh it.", "At Sr and Pd, a coarser mesh of k-points may change the gradient by up to a quarter, or by 0.04 × 10²¹ V/m² where it is small.", "The remaining notes are on the crystal's structure and ground state.", "Learned potentials relaxed some other structures of this formula and put them higher, and DFT didn't calculate them, so one may still be lower."]}, "run_times": {"this_property": ["Our DFT code, r²SCAN single point with electric field gradients (6 atoms, 15×15×15 k-mesh): 13 s on 16 vCPUs (AMD EPYC).", "Our DFT code, r²SCAN single point with electric field gradients (6 atoms, 12×12×12 k-mesh): 27 s on 4 vCPUs (AMD EPYC).", "Our DFT code, r²SCAN single point (6 atoms, 9×9×9 k-mesh): 21 s on 4 vCPUs (AMD EPYC).", "Together these used 6.7 vCPU-minutes."]}}